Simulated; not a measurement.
{"formula": "CoTeI", "space_group": "Pmmn", "property": "relaxed structure and formation energy", "method": {"name": "r²SCAN+rVV10", "program": "dft", "known_error": "On layered crystals in our tests, it missed measured formation enthalpies by 0.08 eV per atom and volumes by 1.9% on average. Its competing phases and elements may have used any of our builds. Put on one zero, their energies agreed within 0.13 meV per atom in nine of ten, but about one magnetic run in fifty ended in another state."}, "notes": ["A learned potential took the relaxation's first steps, and DFT finished it. No distortion of lower symmetry was looked for, except any that an order of spins or orbitals brings, so the crystal may be unstable against one.", "The values with spin–orbit coupling rest on a further run, with no atom moved and the spins started along c. All the others leave it out.", "The hull is built from a list of measured and predicted phases of these elements, in the same method. Most of those were relaxed by a learned potential and then loosely by DFT, which in a few left the potential's cell as it was.", "In our tests the cohesive energies of 22 transition metals missed by 0.4 eV per atom on average, and a compound carries its elements' errors in proportion.", "Our list of phases has no other structure of this formula, so none was compared.", "Without a U, r²SCAN+rVV10 can turn an insulating oxide or halide with moments into a metal.", "r²SCAN+rVV10 can give a metal moments that are too large, or that the real one lacks, and can choose the wrong order."], "caution": "Some of these results are doubtful; see the notes after them.", "structure": {"origin_choice": 2, "cell": {"a": 3.763, "b": 5.117, "c": 8.176}, "sites": [["Co", "2a", 0.25, 0.25, 0.1377], ["Te", "2b", 0.25, 0.75, 0.0696], ["I", "2b", 0.25, 0.75, 0.6456]], "relaxed_in": "r²SCAN+rVV10", "before_relaxation": {"source": "a calculated one, made by putting other elements into a structure from the Materials Project or the Crystallography Open Database and relaxing it with the learned potential PET-OMat", "space_group": "Pmmn", "origin_choice": 2, "cell": {"a": 3.785, "b": 5.066, "c": 9.546}, "sites": [["Co", "2a", 0.25, 0.25, 0.1228], ["Te", "2b", 0.25, 0.75, 0.0546], ["I", "2b", 0.25, 0.75, 0.6896]]}}, "values": {"formation_energy_eV_per_atom": -0.145, "energy_above_hull_meV_per_atom": 81, "cohesive_energy_eV_per_atom": 3.13, "band_gap_eV": 0.0, "states_at_fermi_level_per_eV_per_atom": 0.28, "unenhanced_sommerfeld_coefficient_mJ_per_K2_per_mol_of_atoms": 0.66, "density_g_per_cm3": 6.61, "volume_Å3_per_atom": 26.24, "magnetic_order": "antiferromagnetic", "kind_of_order_is_decided_in_this_method": false, "net_moment_μB_per_formula_unit": 0.0, "formation_energy_with_spin_orbit_eV_per_atom": -0.139, "band_gap_with_spin_orbit_eV": 0.0, "states_at_fermi_level_with_spin_orbit_per_eV_per_atom": 0.27, "dimensions_of_bonding": 2, "is_polar": false, "nearest_neighbours_Å": {"Co–Te": 2.53, "Co–I": 2.58}, "neighbours": {"Co": "4 Te (2 at 2.53 and 2 at 2.62 Å) and 2 I at 2.58 Å [CoTe₄I₂ octahedron, angles 82 to 98°]", "Te": "4 Co (2 at 2.53 and 2 at 2.62 Å)", "I": "2 Co at 2.58 Å (93° apart)"}, "shortest_distances_of_other_pairs_Å": {"Co–Co": 3.76}, "lowest_mixture_of_other_formulas": [{"formula": "CoI2", "space_group": "I-42d", "share_of_atoms": 0.5, "formation_energy_eV_per_atom": -0.259, "structure_is_from": "our own calculations"}, {"formula": "CoTe2", "space_group": "Pnnm", "share_of_atoms": 0.5, "formation_energy_eV_per_atom": -0.192, "structure_is_from": "the Materials Project"}], "energy_above_that_mixture_meV_per_atom": 81}, "notes_on_the_results": {"notes": ["The states at the Fermi level are averaged over about 0.1 eV. Its bands overlap so little that this average may be what gives it most of them, so they and the Sommerfeld coefficient are only rough.", "Through its 4 Te and 2 I, Co shares edges with 6 Co, and corners with 2 Co (Co–Te–Co 155°).", "The strongest bonds, judged by their lengths, form layers, and the shortest contact between those is I–I at 3.97 Å.", "The formation energy is relative to ferromagnetic fcc Co (lower in r²SCAN+rVV10 than its usual form), trigonal Te and solid I₂.", "The CoI₂ in the mixture lies 16 meV per atom below a measured form, which is in space group P-3m1 (COD 9009100).", "The magnetic order is undecided, since the lowest states are too close to rank with confidence.", "In its magnetic order, a distortion shifts atoms by up to 0.01 Å, which is averaged out in the structure that is given.", "It has no gap, as the valence and conduction bands overlap, by at least 0.13 eV.", "With spin–orbit coupling it has no gap, as the valence and conduction bands overlap by at least 0.10 eV. Without it there is none, as they overlap by at least 0.13 eV. The two overlaps come from different k-points, so a change in them needn't all be the coupling's."]}, "run_times": {"relaxation_and_ground_state": ["r²SCAN+rVV10 single point, 17 runs (6 atoms): from 13 s (210 k-points, light settings) to 53 s (180 k-points, spin-polarised, light settings) on 4 vCPUs (Intel Xeon), summing to 7.9 min.", "r²SCAN+rVV10 single point, 13 runs (spin-polarised, light settings): from 5 s (12 atoms, 120 k-points) to 23 s (12 atoms, 108 k-points) on 16 vCPUs, summing to 2.7 min.", "r²SCAN+rVV10 relaxation, 5 runs (spin-polarised): from 18 s (6 atoms, 210 k-points, 9 steps) to 51 s (6 atoms, 550 k-points, 6 steps) on 16 vCPUs, summing to 2.4 min.", "r²SCAN+rVV10 single point with band energies, 3 runs (12 atoms, 280 k-points, spin-polarised): from 29 s (bands at 20 k-points) to 60 s (bands at 55 k-points) on 16 vCPUs, summing to 2.0 min.", "r²SCAN+rVV10 single point with density of states (12 atoms, 64 k-points, 512-point k-mesh for the density of states, spin-polarised): 28 s on 16 vCPUs (AMD EPYC).", "r²SCAN+rVV10+SOC single point with density of states (12 atoms, 64 k-points, 512-point k-mesh for the density of states): 87 s on 16 vCPUs (AMD EPYC).", "r²SCAN+rVV10+SOC single point with band energies (12 atoms, 64 k-points, bands at 15 k-points): 68 s on 16 vCPUs (Intel Xeon).", "Together these used 3.2 vCPU-hours."]}}